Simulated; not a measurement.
{"formula": "Ba6S2I3Br", "space_group": "C2/m", "property": "orbital make-up of the electronic states", "method": {"name": "r²SCAN+rVV10, with Löwdin's projections of the states", "program": "our DFT code", "known_error": "In our tests on 61 crystals, our DFT code and VASP agreed within 0.05 eV on a centre and 1 point on a share nine times in ten, but another choice of orbitals often changes a share by 10 to 60% of itself, and typically moves a centre by 0.1 eV, or by 0.3 for an early metal's d and 0.7 for a metal's p."}, "notes": ["Our DFT code projects the states on free atoms' orbitals, made orthogonal by Löwdin's method, and our own script averages over energy, so counts and shares are approximate.", "A shell's centre is the mean energy of the middle 80% of its filled states, over all its element's atoms, and its marks are the means around their 10% and 90% points. Its count includes its share of the bonds, so a formally empty shell has one too.", "Energies are from the Fermi level, and states are counted down to −17 eV. A shell may have gaps between its marks, so its centre is a mean and needn't be a level. Weight in a distant band can pull a mark far out, and the centre too.", "Densities of states are of both spins, and are converged to about 5%, except beside narrow peaks and in dips. Those at the Fermi level are averaged over about 0.1 eV, so beside a steep edge they take in its tail.", "The rest of the states lies in shells that aren't named, such as most elements' outer s, or in no orbital, as between the atoms. Most metals' empty p shells aren't projected on, so their neighbours' counts and shares take in part of that weight.", "The empty d shell of Ba is projected on for the shares, and not for the counts.", "The d shell of Ba is wide enough to take in part of the neighbours' states, so its weight at the Fermi level can be too high.", "These states are calculated without spin–orbit coupling, which would split Ba 5p, Br 4p and I 5p."], "values": {"filled_shells": {"Ba 5p": {"electrons_per_atom": 6.0, "centre_eV": -14.94, "lower_mark_eV": -15.6, "upper_mark_eV": -14.3}, "S 3p": {"electrons_per_atom": 5.4, "centre_eV": -4.11, "lower_mark_eV": -4.6, "upper_mark_eV": -4.0}, "I 5p": {"electrons_per_atom": 5.7, "centre_eV": -5.59, "lower_mark_eV": -6.1, "upper_mark_eV": -5.1}, "Br 4p": {"electrons_per_atom": 5.7, "centre_eV": -6.5, "lower_mark_eV": -6.6, "upper_mark_eV": -5.9}}, "states_at_the_fermi_level_per_eV_per_atom": 0.48, "mean_states_per_eV_per_atom_in_ranges_from_the_fermi_level": {"−1.5 to 0 eV": 0.22, "−0.3 to 0 eV": 0.5, "0 to 0.3 eV": 0.49, "0 to 1.5 eV": 0.75}, "shares_at_the_fermi_level_percent": {"Ba 5d": 87, "I 5p": 2, "S 3p": 1, "Br 4p": 1, "the rest": 9}, "states_at_the_fermi_level_per_eV_per_atom_of_its_element": {"Ba 5d": 0.83, "S 3p": 0.04, "I 5p": 0.039, "Br 4p": 0.037}}, "structure": {"cell": {"a": 8.012, "b": 13.921, "c": 8.414, "beta": 108.68}, "sites": [["Ba", "4i", 0.2221, 0, 0.2085], ["Ba", "8j", 0.2452, 0.3266, 0.2136], ["S", "4g", 0, 0.1676, 0], ["I", "2c", 0, 0, 0.5], ["I", "4h", 0, 0.3391, 0.5], ["Br", "2b", 0, 0.5, 0]], "relaxed_in": "r²SCAN+rVV10", "starting_structure": "a calculated one from the Alexandria database"}, "ground_state": {"method": "r²SCAN+rVV10", "program": "our DFT code", "energy_above_hull_meV_per_atom": 25, "magnetic_order": "none"}, "notes_on_the_results": {"notes": ["Within 1.5 eV of the Fermi level the density of states, per eV and atom and averaged over about 0.1 eV, is highest (1.07) at the upper end of that range. Unaveraged, it is under 0.002, as in a gap or a very light band, from about −3.92 to −1.07 eV."]}, "run_times": {"this_property": ["Our DFT code, r²SCAN+rVV10 single point with density of states, 2 runs (12 atoms, 180 k-points, 900-point k-mesh for the density of states): 2.0 to 2.1 min each on 16 vCPUs (Intel Xeon).", "Of these, the runs added for the analysis of the shells (methods run: r²SCAN+rVV10) used 33 vCPU-minutes.", "Of these, the runs added for the analysis of the Fermi level (methods run: r²SCAN+rVV10) used 33 vCPU-minutes.", "A calculation may also rest on runs that weren't added for it."]}}